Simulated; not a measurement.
{"formula": "Sr2Pd4AuSb3", "space_group": "P-4m2", "property": "plasma frequency and Fermi velocity", "method": {"name": "r²SCAN", "program": "The DFT code and BoltzTraP2 26.3.1", "known_error": "In our tests on 28 metals, its plasma frequencies missed the measured ones by 13% in the median and were mostly too high, most of all in the magnets Fe and FeSn, at 1.7 and 2.6 times the measured."}, "notes": ["BoltzTraP2 interpolated the bands from 228 irreducible k-points. The sums over the Fermi surface are at 300 K, without spin–orbit coupling. The plasma frequency is Drude's, unscreened. All electrons are taken to have one mean free path λ, which isn't calculated. Correlations that make electrons heavier are left out."], "structure": {"cell": {"a": 4.643, "c": 10.588}, "sites": [["Sr", "2g", 0, 0.5, 0.2534], ["Pd", "1a", 0, 0, 0], ["Pd", "1b", 0.5, 0.5, 0], ["Pd", "2g", 0, 0.5, 0.6278], ["Au", "1c", 0.5, 0.5, 0.5], ["Sb", "1d", 0, 0, 0.5], ["Sb", "2g", 0, 0.5, 0.8731]], "relaxed_in": "r²SCAN", "starting_structure": "a calculated one from the Alexandria database"}, "values": {"plasma_frequency_eV": 4.35, "rms_fermi_velocity_1e5_m_per_s": 6.17, "resistivity_times_mean_free_path_1e-16_ohm_m2": 16.7, "lowest_plasma_frequency_eV": 3.47, "highest_plasma_frequency_eV": 4.73, "resistivity_times_mean_free_path_along_best_axis_1e-16_ohm_m2": 14.0, "resistivity_times_mean_free_path_along_worst_axis_1e-16_ohm_m2": 27.3}, "ground_state": {"method": "r²SCAN", "program": "dft", "energy_above_hull_meV_per_atom": 13, "magnetic_order": "none"}, "notes_on_the_results": {"notes": ["The plasma frequency is 4.73 eV in the ab plane and 3.47 along c, with a root mean square of 4.35. On their own k-mesh, these sums have 0.43 states per eV and atom at the Fermi level.", "The resistivity times λ is 14.0 × 10⁻¹⁶ Ω m² in the ab plane and 27.3 along c, with a harmonic mean of 16.7."]}, "run_times": {"this_property": ["r²SCAN single point with band energies (10 atoms, 196 k-points, bands at 40 k-points): 34 s on 4 vCPUs (AMD EPYC).", "r²SCAN single point with band energies, 4 runs (10 atoms, 196 k-points): from 16 s (bands at 105 k-points) to 42 s (bands at 320 k-points) on 16 vCPUs (AMD EPYC), summing to 2.1 min.", "BoltzTraP2, band interpolation and Boltzmann transport, 3 runs (10 atoms, 6 bands): from 6 s (40 irreducible k-points) to 7 s (228 irreducible k-points) on 4 vCPUs (AMD EPYC), summing to 20 s.", "Together these used 37 vCPU-minutes."]}}